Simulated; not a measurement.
{"formula": "Sr3Sn2VO9", "space_group": "C2/m", "property": "orbital make-up of the electronic states", "method": {"name": "r²SCAN+U (U = 1 eV on V), with Löwdin's projections of the states", "program": "our DFT code", "known_error": "In our tests on eleven compounds of Cr to Ni, VASP's U, which acts on other orbitals than our DFT code's, gave the d states 1 to 9 points more of the valence edge, in one made the lowest empty state another band's, and moved the d states' centre up by up to 0.4 eV and the anion's p down by up to 0.6 in the five where those were compared, while another choice of orbitals often changes a share by 10 to 60% of itself."}, "notes": ["Our DFT code projects the states on free atoms' orbitals, made orthogonal by Löwdin's method, and our own script averages over energy, so counts and shares are approximate.", "A shell's centre is the mean energy of the middle 80% of its filled states, over all its element's atoms, and its marks are the means around their 10% and 90% points. Its count includes its share of the bonds, so a formally empty shell has one too.", "What a shell has below the lowest energy that is counted, as in the 2s bands of N, O and F, is left out, so its count can be short.", "Energies are from the valence-band top, and states are counted down to −12 eV, or −17 for Sn 5s. A shell may have gaps between its marks, so its centre is a mean and needn't be a level. Weight in a distant band can pull a mark far out, and the centre too.", "The U lowers the filled states of the shell that it acts on and raises the empty ones, so these figures depend on its size.", "The shares of the highest filled and the lowest empty state are means over any states that are degenerate with them. Those within 0.3 eV can differ, since a flatter band nearby can outweigh that state.", "The rest of the states lies in shells that aren't named, such as most elements' outer s, or in no orbital, as between the atoms. Most metals' empty p shells aren't projected on, so their neighbours' counts and shares take in part of that weight.", "The empty d shell of Sr is projected on for the shares, and not for the counts.", "The d shell of Sr is wide enough to take in part of the neighbours' states, so its weight in the filled states can be too high.", "These states are calculated without spin–orbit coupling, which would split Sn 5p.", "The remaining notes are on the crystal's structure and ground state.", "r²SCAN+U can choose the wrong magnetic order, or give one to a crystal that really has none.", "A U can give moments to a compound with one d electron that really has none, as it does the metal SrVO₃, and VO₂, whose ions really pair.", "With a U, an order of the d orbitals can distort a crystal far more than it really does."], "caution": "The crystal's structure or ground state is in some doubt; see the notes after the results.", "values": {"filled_shells": {"Sn 5s": {"electrons_per_atom": 0.6, "centre_eV": -7.93, "lower_mark_eV": -9.0, "upper_mark_eV": -6.0}, "Sn 5p": {"electrons_per_atom": 0.9, "centre_eV": -5.19, "lower_mark_eV": -6.6, "upper_mark_eV": -3.0}, "V 3d": {"electrons_per_atom": 2.9, "centre_eV": -3.57, "lower_mark_eV": -5.8, "upper_mark_eV": -0.1}, "O 2p": {"electrons_per_atom": 5.2, "centre_eV": -3.2, "lower_mark_eV": -5.8, "upper_mark_eV": -1.7}}, "shares_within_0.3_eV_of_the_valence_band_top_percent": {"V 3d": 63, "O 2p": 31, "Sr 4d": 2, "the rest": 2}, "shares_within_0.3_eV_of_the_conduction_band_bottom_percent": {"V 3d": 76, "O 2p": 18, "Sr 4d": 2, "Sn 5p": 1, "the rest": 2}, "shares_of_the_highest_filled_state_percent": {"V 3d": 61, "O 2p": 35, "Sr 4d": 1, "the rest": 2}, "shares_of_the_lowest_empty_state_percent": {"V 3d": 78, "O 2p": 14, "Sr 4d": 3, "Sn 5p": 1, "the rest": 3}}, "structure": {"cell": {"a": 9.739, "b": 5.679, "c": 6.921, "beta": 91.02}, "sites": [["Sr", "2a", 0, 0, 0], ["Sr", "4i", 0.3349, 0, 0.3351], ["Sn", "4i", 0.3307, 0, 0.827], ["V", "2c", 0, 0, 0.5], ["O", "2b", 0, 0.5, 0], ["O", "4e", 0.25, 0.25, 0], ["O", "4i", 0.145, 0, 0.6765], ["O", "8j", 0.095, 0.2465, 0.3491]], "relaxed_in": "r²SCAN+U (U = 1 eV on V)", "starting_structure": "a calculated one from the Alexandria database"}, "ground_state": {"method": "r²SCAN+U", "program": "our DFT code", "energy_above_hull_meV_per_atom": 50, "magnetic_order": "antiferromagnetic"}, "notes_on_the_results": {"notes": ["The remaining notes are on the crystal's structure and ground state.", "The crystal's relaxation began in space group P-3m1 with 15 atoms in the primitive cell, and didn't keep that symmetry.", "The electrons with a U may settle in several states, and this is the lowest that a search found in this cell."]}, "run_times": {"this_property": ["Our DFT code, r²SCAN+U single point with density of states, 2 runs (30 atoms, 60 k-points, 480-point k-mesh for the density of states, spin-polarised): 4.3 to 4.4 min each on 16 vCPUs (AMD EPYC).", "Of these, the runs added for the analysis of the shells (methods run: r²SCAN+U) used 69 vCPU-minutes.", "Of these, the runs added for the analysis of the band edges (methods run: r²SCAN+U) used 70 vCPU-minutes.", "A calculation may also rest on runs that weren't added for it."]}}